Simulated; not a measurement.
{"what": "Modifying a surface, as before an etch: added Cl, on bare Ge(100), with buckled dimers (p(2×2))", "coverage": "6 Cl atoms in the cell, which is 4.7 per nm², or 3/4 for each (1×1) cell of the unreconstructed face", "series": "The coverage changes, through 2, 4, 6, 8, 10, 12 and 16 in the cell.", "method": "Plane-wave PAW DFT in our DFT code, with a smooth cutoff centred on 570 eV, a Γ-centred 3×3 mesh, a dipole correction, and Gaussian smearing of 0.02 eV, extrapolated to zero. Slabs and gases were relaxed in r²SCAN+rVV10. RPBE, rev-vdW-DF2 and HSE06 are single points on the r²SCAN+rVV10 structures and lattice, and of those only rev-vdW-DF2 has dispersion. The cell keeps the untreated lattice, so a modified layer can be strained. Energies have no zero-point, thermal or spin–orbit terms, and none is a barrier. Each slab's energy had a search for lower electronic states, spin-polarised ones included (a lighter one in HSE06). Each gas is the lowest of a few shapes, in each functional's own lowest spin, which needn't be the measured ground state.", "starting_surface": "Ge₅₆H₁₆, over 128.0 Å². The slab was cut from the bulk crystal, with 7 atomic layers and an H-capped back. The lowest 2 layers and their H are held. The p(2×2) buckling stands in for the real face's closely related c(4×2).", "search": "Basin hopping with short anneals, on the learned potentials PET-MAD-XS and PET-MAD-S (1.6), which have no spin, tried 5,300 structures, with the added atoms on the surface, in its bonds and beneath it. The lowest structures on like materials and with other added elements were also tried here, first on a learned potential. The surface's own atoms could move, but none was added or lost. A structure didn't count if a molecule had come off, if two like added atoms had bonded, if one lay among the held atoms, or if it stood over 6 Å above the starting top. DFT calculated 16 of them and relaxed 9, with PET-MAD-S choosing the optimiser's steps. The lowest in this cell needn't be the real surface's form, nor one that it can reach.", "known_errors": "This kind's check against measurements passed for structures, and missed for energies and levels. In r²SCAN+rVV10, 25 bond lengths of adatoms on metals, Si and Ge were off by a mean 1.3% (0.03 Å), and the commonest site was right in all 30 layers, though for I on Ni(100) the lowest structure was a rebuilt one, and not the measured overlayer. It overbound H, O, Cl and I on metals by a mean 12% of the bond to the free atom (0.41 eV in 14 cases, against a mark of 8%), and by 28% in the four with a halogen. On those 14, rev-vdW-DF2 erred by 12% and RPBE by 5%. They take the lowest calculated coverage, which can be below the measured one. In r²SCAN+rVV10, eight changes of a work function, ionisation energy or electron affinity were off by a mean 38% (0.51 eV, against a mark of 25%), and 11 of 12 measured signs were right. The largest error was 87% (2.6 eV), for O on diamond, where the search found a rebuilt layer that the real surface needn't have. No binding energy was checked on a semiconductor. Against nine measured enthalpies of reactions among main-group gases, the bare electronic energies were off by a mean 2% (0.16 eV) in r²SCAN+rVV10, 8% in RPBE, 5% in rev-vdW-DF2 and 2% in HSE06. Against four of tungsten's fluorides, which also lack spin–orbit coupling, r²SCAN+rVV10 overbound by a mean 7% (0.9 eV). Removal energies haven't been checked against measurements, and aren't etch rates. They can jump by several eV between coverages, with how well the hole heals. Of about 1,600 whose remaining atoms another calculation also reached, a fifth were over 10% lower with the rest in its lowest known form. RPBE's removal energies can be far below the others'. In one test each on Si, TiN and HfO₂, relaxing the slabs in RPBE at its own volume raised them by 1, 5 and 19% (up to 0.65 eV), which closed under a fifth of that difference. A second search, twice as hard and from another seed, ended over 0.05 eV a cell above or below the first in 3 of 78 plain overlayers, and in 33 of 76 rebuilt layers. Those 33 differed by a median 3% of the mean reaction energy (0.04 eV), and four by over 10%. On the same structures and one k-point, VASP differed from our DFT code by a mean 0.7% in both 173 reaction energies (0.01 eV) and 100 removal energies (0.03 eV).", "lowest_structure_in_r²SCAN+rVV10": "The added atoms lie on the surface, and break none of its back bonds.", "reaction_energies_eV (negative is downhill)": [{"reaction": "1/2 Cl₂(g) → Cl(surface)", "mean_from_the_starting_surface": {"r²SCAN+rVV10": -2.25, "RPBE": -1.77, "rev-vdW-DF2": -1.98, "HSE06": -2.06}, "methods_on_its_sign": "they agree", "mean_from_4_to_6_in_the_cell": {"r²SCAN+rVV10": -2.22, "RPBE": -1.71, "rev-vdW-DF2": -1.94, "HSE06": -2.02}}, {"reaction": "Cl(g) → Cl(surface)", "mean_from_the_starting_surface": {"r²SCAN+rVV10": -3.56, "RPBE": -3.06, "rev-vdW-DF2": -3.39, "HSE06": -3.37}, "methods_on_its_sign": "they agree"}, {"reaction": "HCl(g) → Cl(surface) + 1/2 H₂(g)", "mean_from_the_starting_surface": {"r²SCAN+rVV10": -1.29, "RPBE": -0.86, "rev-vdW-DF2": -1.12, "HSE06": -1.08}, "methods_on_its_sign": "they agree"}], "taking_off_an_atom": {"about": "The energy to take one atom of the surface into the gas, alone or with ligands from within 5 Å. PET-MAD-S ranked up to 12 unlike atoms that have enough within that reach, mostly with only their own and the nearest others, and DFT relaxed what the easiest of those left behind. That had no further search, so each value is an upper bound on its reaction's energy in this cell. A lone atom was taken from a modified site. Bonds and moves are net changes, since a like atom can drop into the hole. Only these products were tried.", "from_this_surface": [{"leaves_as": "GeCl(g)", "its_unpaired_electrons_in_r²SCAN+rVV10": 1, "energy_eV": {"r²SCAN+rVV10": 4.67, "RPBE": 3.39, "rev-vdW-DF2": 3.92, "HSE06": 4.49}, "methods_on_the_sign": "they agree", "bonds_cut": {"Ge–Ge": 3}, "its_ligands": "It had 1 of its 1 ligand already.", "atoms_tried": 10, "largest_move_of_the_rest_Å": 1.5}, {"leaves_as": "GeCl₂(g)", "its_unpaired_electrons_in_r²SCAN+rVV10": 0, "energy_eV": {"r²SCAN+rVV10": 3.61, "RPBE": 1.9, "rev-vdW-DF2": 2.66, "HSE06": 3.13}, "methods_on_the_sign": "they agree", "bonds_cut": {"Ge–Ge": 3, "Ge–Cl": 1}, "its_ligands": "It had 1 of its 2 ligands, and took 1 from other atoms.", "atoms_tried": 8, "largest_move_of_the_rest_Å": 0.44}, {"leaves_as": "GeCl₄(g)", "its_unpaired_electrons_in_r²SCAN+rVV10": 0, "energy_eV": {"r²SCAN+rVV10": 4.88, "RPBE": 3.19, "rev-vdW-DF2": 4.06, "HSE06": 4.27}, "methods_on_the_sign": "they agree", "bonds_cut": {"Ge–Ge": 3, "Ge–Cl": 3}, "its_ligands": "It had 1 of its 4 ligands, and took 3 from other atoms.", "atoms_tried": 2, "largest_move_of_the_rest_Å": 0.61, "with_the_rest_in_its_lowest_known_form": {"about": "Another calculation reached a lower structure of the remaining atoms, by taking GeCl₂ off the surface with added Cl (4 in the cell). Getting there from this one may take several hops, which weren't calculated.", "energy_eV": {"r²SCAN+rVV10": 4.71, "RPBE": 2.85, "rev-vdW-DF2": 3.83, "HSE06": 4.1}}}], "from_the_starting_surface": [{"leaves_as": "Ge(g)", "its_unpaired_electrons_in_r²SCAN+rVV10": 2, "energy_eV": {"r²SCAN+rVV10": 5.17, "RPBE": 4.04, "rev-vdW-DF2": 4.58, "HSE06": 4.93}, "methods_on_the_sign": "they agree", "bonds_cut": {"Ge–Ge": 3}, "atoms_tried": 4, "largest_move_of_the_rest_Å": 0.74}]}, "the_modified_layer": {"about": "All in r²SCAN+rVV10, as means over each group. For the surface's own atoms, two numbers are the values before and after the modification. Bonds are judged by distance. A back bond joins two of the starting surface's atoms, other than H and terminal groups, and counts as broken once it's 25% longer or another atom has gone into it. ICOHP (more negative for a stronger covalent bond, and not a bond energy) and the bond order ICOBI come from our DFT code's own, still provisional projection, and compare only between bonds of the same elements. Bader's charges are left out where their basins are in doubt. Löwdin's depend on the projection, and show only trends.", "added_atoms": [{"atoms": "6 Cl, bonded to 1 Ge", "height_over_those_Å": 2.03, "Bader_charge_e": -0.52, "Löwdin_charge_e": -0.21, "Cl–Ge": {"length_Å": 2.159, "ICOHP_eV": -6.46, "ICOBI": 0.9}}], "lowest_and_highest_added_atom_over_the_starting_top_Å": [1.59, 1.61], "mean_distance_to_the_nearest_like_added_atom_Å": {"Cl": 3.99}, "the_surface's_atoms": [{"atoms": "6 Ge, bonded to 1 Cl of the added atoms", "rise_Å": -0.01, "Bader_charge_e": [0.07, 0.51], "change_of_Löwdin_charge_e": 0.26, "back_bonds_an_atom": {"before": 3.0, "kept": 3.0}, "kept_back_bonds": {"to": "Ge", "length_Å": [2.5, 2.476], "ICOHP_eV": [-4.86, -4.96], "ICOBI": [0.904, 0.831]}}], "broken_back_bonds_in_the_cell": 0}, "levels_eV": {"about": "The edges are the highest filled and lowest empty levels on the mesh, from the vacuum over the top face. The whole slab's are often states of its untreated back, so the upper half's take only levels with a third or more of their weight above about the starting slab's middle, and can jump by 1 eV or more as a level crosses that share. They are a thin slab's, which may be surface states, and aren't the bulk's ionisation energy or electron affinity.", "edges": {"r²SCAN+rVV10": {"before": {"whole_slab": [-4.97, -4.65], "upper_half": [-4.97, -4.65]}, "after": {"whole_slab": [-6.19, -5.36], "upper_half": [-6.19, -5.36]}}, "HSE06": {"before": {"whole_slab": [-5.07, -4.41], "upper_half": [-5.07, -4.41]}, "after": {"whole_slab": [-6.41, -5.19], "upper_half": [-6.41, -5.19]}}}, "rise_of_the_vacuum_level_over_the_held_atoms'_potential": {"r²SCAN+rVV10": 1.17, "RPBE": 1.21, "rev-vdW-DF2": 1.2, "HSE06": 1.28}}, "other_structures": {"others_that_r²SCAN+rVV10_relaxed_to_within_0.01_to_0.2_eV_a_cell": 0}, "structure": {"about": "Relaxed in r²SCAN+rVV10, in Cartesian Å, and without its 48 deepest atoms.", "cell": [[11.313, 0.0, 0.0], [0.0, 11.313, 0.0], [0.0, 0.0, 29.0]], "added": ["Cl 0.02 5.63 13.28", "Cl 8.47 8.50 13.28", "Cl 5.64 5.58 13.27", "Cl 0.08 0.01 13.27", "Cl 2.86 8.51 13.27", "Cl 8.46 2.79 13.27"], "others": ["Ge 5.31 0.35 11.75", "Ge 10.80 6.17 11.27", "Ge 9.01 7.96 11.26", "Ge 6.22 5.10 11.25", "Ge 0.56 10.75 11.25", "Ge 2.38 9.01 11.22", "Ge 7.96 3.28 11.22", "Ge 3.62 2.04 10.93", "Ge 4.27 10.07 10.07", "Ge 6.90 1.39 10.07", "Ge 4.31 4.19 10.01", "Ge 1.47 1.35 10.01", "Ge 9.84 4.29 10.01", "Ge 1.36 7.13 10.01", "Ge 7.13 7.01 10.01", "Ge 9.96 9.84 10.01", "Ge 5.65 8.51 8.73", "Ge 8.46 0.01 8.73", "Ge 0.01 2.83 8.69", "Ge 2.82 5.65 8.69", "Ge 8.49 5.65 8.47", "Ge 0.00 8.48 8.47", "Ge 2.86 11.29 8.47", "Ge 5.68 2.79 8.47"]}, "second_search": {"method": "A random sample of series was searched again, twice as hard and from another seed, with the same DFT. The rest of this record is the first search's.", "lowest_structure_in_r²SCAN+rVV10": "The added atoms lie on the surface, and break none of its back bonds.", "mean_energy_of 1/2 Cl₂(g) → Cl(surface), eV": {"r²SCAN+rVV10": -2.25, "RPBE": -1.77, "rev-vdW-DF2": -1.98}, "rise_of_the_vacuum_level_eV": {"r²SCAN+rVV10": 1.17, "RPBE": 1.21, "rev-vdW-DF2": 1.2}}, "run_times": ["r²SCAN+rVV10 relaxation of the starting surface in our DFT code, with other functionals' single points (72 atoms): 644 s on 16 vCPUs (AMD EPYC).", "r²SCAN+rVV10 relaxations of a gas in our DFT code, with other functionals' single points, 8 runs (1 to 5 atoms): 29 to 471 s each on 8 vCPUs (AMD EPYC).", "r²SCAN+rVV10 relaxations with the treatment undone, in our DFT code (72 atoms): 493 s on 16 vCPUs (Intel Xeon).", "r²SCAN+rVV10 relaxations of the surfaces that products leave behind, in our DFT code, with other functionals' single points, 2 runs (71 to 76 atoms): 2,861 to 9,063 s each on 16 vCPUs (AMD EPYC).", "HSE06 single points in our DFT code, from r²SCAN+rVV10's states (71 atoms): 132 s on one H200.", "basin hopping on the learned potentials PET-MAD-XS and PET-MAD-S (1.6), 4 runs (78 atoms): 957 to 1,816 s each on 16 vCPUs (AMD EPYC).", "r²SCAN+rVV10 relaxations of a coverage's candidates in our DFT code, with other functionals' single points, 2 runs (78 atoms): 6,327 to 6,455 s each on 16 vCPUs (AMD EPYC).", "relaxations with a learned potential, and not DFT, 3 runs (78 atoms): 1 s each on one shared H100.", "HSE06 single points in our DFT code, from r²SCAN+rVV10's states (78 atoms): 6,597 s on 32 vCPUs (Intel Xeon).", "a look for atoms to remove, on the learned potential PET-MAD-S (1.6): 45 s on 16 vCPUs (Intel Xeon)."]}